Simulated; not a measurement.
{"formula": "CrPaS4", "space_group": "C2/c", "property": "effective masses", "method": {"name": "r²SCAN without spin–orbit coupling or phonons, as the bare bands' conductivity masses, averaged over each edge's carriers at 300 K", "program": "The DFT code and BoltzTraP2 26.3.1"}, "notes": ["A carrier's mass is the harmonic mean over directions.", "The distance to the next band is the least at one k-point, among the states within 0.1 eV of the edge.", "A density-of-states mass is that of one band with both spins which would hold as many carriers.", "The moments are held in their order, which a real crystal may have lost at 300 K. Another order, even of nearly the same energy, can halve or double a heavy mass.", "In reality an actinide's 5f bands are much changed by spin–orbit coupling and by correlation, which are left out, so the figures for any edge that is made of them are only a rough guide.", "Coordinates of k are in the reciprocal axes of the conventional cell.", "The remaining notes are on the crystal's structure and ground state.", "Few compounds of Pa have been made, so a missing competing phase is likelier than usual.", "r²SCAN can choose the wrong magnetic order, or give one to a crystal that really has none."], "caution": "Some of these results are doubtful; see the notes after them.", "values": {"electron_mass_mₑ": 3.4, "electron_masses_by_direction_mₑ": {"at 15° from the normal to the bc plane": 1.9, "along b": 4.1, "at 15° from c": 10}, "electron_density_of_states_mass_mₑ": 3.5, "effective_density_of_conduction_states_at_300_K_per_cm3": 1.6e+20, "conduction_bottom_at": "near k = (0.46, 0, −0.57)", "distance_to_the_next_conduction_band_of_its_spin_eV": 0.0, "distance_to_the_conduction_bottom_of_the_other_spin_eV": 0.15, "hole_mass_mₑ": 2.2, "hole_masses_by_direction_mₑ": {"normal to the ab plane": 1.9, "along b": 2.3, "along a": 2.6}, "hole_density_of_states_mass_mₑ": 2.2, "effective_density_of_valence_states_at_300_K_per_cm3": 7.9e+19, "valence_top_at": "near k = (0.29, 1, −0.44)", "distance_to_the_next_valence_band_of_its_spin_eV": 0.05, "distance_to_the_valence_top_of_the_other_spin_eV": 0.33}, "structure": {"cell": {"a": 7.357, "b": 14.195, "c": 6.295, "beta": 122.31}, "sites": [["Cr", "4e", 0, 0.0651, 0.25], ["Pa", "4e", 0, 0.3316, 0.25], ["S", "8f", 0.2093, 0.0542, 0.7034], ["S", "8f", 0.236, 0.1854, 0.255]], "relaxed_in": "r²SCAN", "starting_structure": "a calculated one from the Alexandria database"}, "ground_state": {"method": "r²SCAN", "program": "dft", "energy_above_hull_meV_per_atom": 48, "magnetic_order": "ferromagnetic"}, "notes_on_the_results": {"notes": ["The gap of these bands, 1.17 eV, is well under HSE06's, 2.09, but HSE06 can overstate the gaps of such compounds, so either may be the nearer.", "The remaining notes are on the crystal's structure and ground state.", "Without a U, the gap in r²SCAN of a compound with moments on an open d shell can be several times too narrow."], "on_the_method": {"known_error": "We have no test on magnets or on bands as narrow as its electrons', whose masses depend strongly on the functional, and whose real carriers often hop as small polarons."}}, "run_times": {"this_property": ["r²SCAN single point with band energies, 7 runs (12 atoms, 192 k-points, spin-polarised): from 22 s (bands at 2 k-points) to 90 s (bands at 259 k-points) on 16 vCPUs (Intel Xeon), summing to 5.8 min.", "BoltzTraP2, band interpolation and Boltzmann transport (12 atoms, 18 bands, 624 irreducible k-points): 34 s on 4 vCPUs (Intel Xeon).", "Together these used 96 vCPU-minutes."]}}